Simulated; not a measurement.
{"formula": "MoO3", "space_group": "Pna2_1", "property": "point defect", "of": {"defect": "O vacancy", "site": ["O", "4a", 0.1987, 0.2867, 0.4594]}, "method": {"name": "r²SCAN supercell at one k-point, searched from several starting structures in PBEsol, corrected for its size, and set against HSE06's band edges", "program": "VASP 6.6.1, with our DFT code for the band edges and the permittivity, and pydefect 0.10.1 for the correction", "known_error": "Seven anion vacancies' levels were 0.6 eV from measured ones on average; formation energies were 0.5 eV off for Schottky and Frenkel pairs, nearly all in halides, and a like calculation of neutral oxygen vacancies was 0.8 eV off."}, "notes": ["In such a compound of Mo, HSE06's gap may be too wide as well as too narrow, and the levels' depths err with it. The edges' error also passes into the formation energies of charged states, and of those with a shallow or localised carrier.", "The remaining notes are on the crystal's structure and ground state.", "The gap in r²SCAN is typically 20 to 30% too narrow, by our tests."], "caution": "Some of these results are doubtful; see the notes after them.", "structure": {"cell": {"a": 5.587, "b": 5.423, "c": 7.163}, "sites": [["Mo", "4a", 0.0834, 0.006, 0], ["O", "4a", 0.0083, 0.9309, 0.2479], ["O", "4a", 0.1987, 0.2867, 0.4594], ["O", "4a", 0.2488, 0.271, 0.0362]], "relaxed_in": "r²SCAN", "starting_structure": "a calculated one from the Materials Project"}, "values": {"host_band_gap_eV": 3.08, "stable_charges": [2, 1], "further_charges_may_be_stable": true, "transition_levels": [{"charges": "+2/+1", "above_valence_band_eV": null, "below_conduction_band_eV": null}], "formation_energy_with_fermi_level_at_valence_band_top_eV": {"+2": -3.92, "+1": null}, "formation_energy_with_fermi_level_in_mid_gap_eV": -0.84, "growth_for_these_energies": {"favours_the_defect": "most", "chemical_potentials_from_elements_at_0_K_eV": {"O": -1.23}, "in_equilibrium_with": ["solid Mo₉O₂₆ from the Materials Project"]}, "opposite_growth": {"chemical_potentials_from_elements_at_0_K_eV": {"O": -1.1}, "in_equilibrium_with": ["O₂ gas at 1000 K and 1 bar"], "adds_to_formation_energy_eV": 0.13}, "unpaired_electrons": {"+2": 0, "+1": 1}}, "ground_state": {"method": "r²SCAN", "program": "our DFT code", "energy_above_hull_meV_per_atom": 0, "magnetic_order": "none"}, "notes_on_the_results": {"notes": ["Charges from +2 to 0 were calculated, in a supercell of 64 atoms whose images lie 10.6 Å apart. There, at one mean-value k-point, away from Γ, VASP relaxed six defect structures with PBEsol, and then, with r²SCAN, the best at each charge that the defect held. A relaxation stops, often at its first step in the second functional, once it is predicted to gain under 4 meV more in the first or 8 meV in the second, and that gain is counted. One that runs out of steps may have up to 50 meV left. The size correction (after Kumagai and Oba) uses a static permittivity of 10 to 125 by axis. Of three sites it is on the one that is lowest at a charge of +2, by 0.00 and 1.03 eV in PBEsol. Its other charges were started only there, and on another site its levels may differ.", "Aligned by the mean electrostatic potential, HSE06's valence-band top lies 0.65 eV below r²SCAN's, and its conduction-band bottom 0.24 eV above r²SCAN's, whose gap is 2.19 eV with the supercell's settings. Unless it is said below, a deep level stays put while those edges move, so its depth changes by that edge's shift.", "It isn't known whether the defect can turn negative.", "At a charge of +2, its nearest Mo (at first 1.73 Å away) moves about 0.65 Å outwards. At a charge of +1 the defect has the localised electron. 43% of its orbital is on one Mo, with 25% in all on three more Mo nearby. The first Mo's 6 bonds to O, of 1.70 to 2.16 Å, change by between −0.05 and +0.06 Å. Farther out, three O at 4.14 to 4.67 Å move most, by 0.14 Å.", "The following capture's numbers are only for information, and aren't settled, since the energy of one of its two charges isn't. At a charge of +1 the defect can capture a hole from the valence-band top, which frees 2.43 eV. The atoms then move, by 2.1 amu^½ Å in mass-weighted distance, and give 0.74 eV to phonons, so the emission peaks at 1.69 eV. Of that relaxation, 0.46 eV is the correction for the cell's size, mostly for the ions' polarisation beyond it. The motion and its forces are only those within the cell. By the forces that set off that motion, the phonons' mean energy is 86 meV, and so the Huang–Rhys factor is 8.5. That makes the band 0.59 eV wide at half its height in the cold, and 0.61 eV at 300 K. The two states' parabolas cross 0.97 eV up, which is the classical barrier to capture without light. Any error in HSE06's gap passes into these energies.", "At a charge of +1 the electron is loosely trapped. In our tests such ones came out up to 1.1 eV deeper than in HSE06, so that charge's energy and levels aren't settled. Whether a charge more negative than +1 is stable isn't known, since that turns on an energy that this method can't give.", "These numbers aren't settled, and are only for information. With the Fermi level at the valence-band top, the formation energy came out at −1.49 eV at a charge of +1 and 1.57 eV or less at 0. A bound isn't a run's energy, but that of the next charge with a weakly bound carrier added. A localised carrier's energy is from an orbital of the distorted cell without it, and moves with its band edge from r²SCAN to HSE06. Counted from the valence-band top, the runs put the level (+2/+1) at 2.43 eV.", "O₂ is taken as no richer than at 1000 K and 1 bar, and all else is at 0 K. With the Fermi level less than 1.96 eV above the valence-band top its energy is below zero, so it would form until it had pushed the Fermi level back.", "The remaining notes are on the crystal's structure and ground state.", "The crystal's relaxation began in space group Pc with 16 atoms in the primitive cell, and ended within 0.03 Å of the higher symmetry of space group Pna2_1."]}, "run_times": {"this_property": ["Our DFT code, r²SCAN single point (16 atoms, 48 k-points): 7 s on 4 vCPUs (AMD EPYC).", "Our DFT code, HSE06 single point with band energies (16 atoms, 54 k-points, bands at 3 k-points): 83 s on 16 vCPUs (AMD EPYC).", "Our DFT code, r²SCAN single point with band energies (16 atoms, 96 k-points, bands at 4 k-points): 16 s on 4 vCPUs (AMD EPYC).", "Our DFT code, r²SCAN DFPT Γ-point phonons, permittivity and Born charges with their ground state (16 atoms, 72 k-points, further k-points of its own for the field's response): 53 s on 16 vCPUs (AMD EPYC).", "Our DFT code, r²SCAN DFPT Γ-point phonons with their ground state (16 atoms, 280 k-points): 2.0 min on 16 vCPUs (AMD EPYC).", "pydefect, finite-size charge corrections, 10 runs: 2 to 4 s each on 4 vCPUs (AMD EPYC), summing to 30 s.", "Its runs, timed or not, include those on the perfect crystal, and any on an element, but not those behind its hull of competing phases."]}}